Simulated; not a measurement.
{"formula": "SrCaS6", "space_group": "C2", "property": "band gap under pressure", "method": {"name": "r²SCAN, from cells of slightly less and more volume with the shape and atoms relaxed, at 0 K", "program": "our DFT code", "known_error": "In our tests of r²SCAN on nine mostly stiff crystals without moments, the gap's dE/d ln V was on average 1.0 eV from the measured one and its dE/dP 7 meV per GPa, though a soft crystal's error per GPa can be many times that."}, "notes": ["The remaining notes are on the crystal's structure and ground state.", "The gap in r²SCAN is typically 20 to 30% too narrow, by our tests."], "caution": "Some of these results are doubtful; see the notes after them.", "structure": {"cell": {"a": 7.881, "b": 7.075, "c": 6.838, "beta": 90.7}, "sites": [["Sr", "2a", 0, 0, 0], ["Ca", "2b", 0, 0.495, 0.5], ["S", "2a", 0, 0.456, 0], ["S", "2b", 0, 0.9697, 0.5], ["S", "4c", 0.1583, 0.6331, 0.8441], ["S", "4c", 0.1751, 0.1493, 0.6342]], "relaxed_in": "r²SCAN", "starting_structure": "a calculated one from the Open Quantum Materials Database"}, "values": {"gap_slope_with_pressure_meV_per_GPa": -46.6, "gap_slope_with_log_volume_eV": 1.67, "least_direct_gap_slope_with_log_volume_eV": 1.67, "hydrostatic_bulk_modulus_GPa": 35.8}, "ground_state": {"method": "r²SCAN", "program": "our DFT code", "energy_above_hull_meV_per_atom": 66, "band_gap_eV": 1.29, "magnetic_order": "none"}, "repeats": [{"of": "a calculation under pressure", "report": ["This is VASP's calculation of the response to pressure, in r²SCAN, after the crystal was relaxed again.", "Under pressure: with 2% less and more volume (steps of 0.02 in ln V), and the shape and atoms relaxed, the pressure changes by +0.75 and −0.69 GPa, which is a bulk modulus of 36.1 GPa.", "The r²SCAN gap changes by −34 meV when squeezed and by +33 meV when stretched, so dE/d ln V is 1.67 eV and dE/dP is −46.3 meV per GPa.", "The gap stays direct, so the least direct gap has the same slope.", "To allow for noise, this repeat takes a kink 1.5 times as large as a first run would. It may leave a strained cell's shape less fully relaxed, and doesn't refine its search for the band edges."], "run_times": {"this_calculation": ["The learned potential PET-OMat, finite-difference Hessian to precondition DFT's relaxation, 4 runs (8 atoms): 7 to 11 s each on 4 vCPUs (AMD EPYC), summing to 33 s."]}}], "notes_on_the_results": {"notes": ["With 2% less and more volume (steps of 0.02 in ln V), and the shape and atoms relaxed, the pressure changes by +0.75 and −0.68 GPa, which is a bulk modulus of 35.8 GPa. Each 1% of volume changes a by 0.10%, b by 0.42% and c by 0.48%, and the angles too.", "The r²SCAN gap changes by −34 meV when squeezed and by +33 meV when stretched, so dE/d ln V is 1.67 eV and dE/dP is −46.6 meV per GPa.", "The gap stays direct, so the least direct gap has nearly the same slope.", "Its elastic constants didn't settle whether the structure is mechanically stable, and these results are for it with its symmetry kept."]}, "run_times": {"this_property": ["Our DFT code, r²SCAN relaxation in a fixed cell, 9 runs (8 atoms, 196 k-points): from 9 s (3 steps) to 22 s (5 steps) on 16 vCPUs (AMD EPYC), summing to 2.0 min.", "Our DFT code, r²SCAN single point with band energies, 3 runs (8 atoms, 60 k-points, bands at 53 k-points): 16 s each on 4 vCPUs (AMD EPYC), summing to 48 s.", "Together these used 35 vCPU-minutes."]}}